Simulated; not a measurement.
{"formula": "ZrH2I2Br2", "space_group": "C2/m", "property": "spin–orbit splittings at the band edges", "method": {"name": "r²SCAN with spin–orbit coupling", "program": "dft", "known_error": "In our tests on 11 semiconductors with no atom heavier than tellurium, r²SCAN's split-off energies were typically 5% under the measured ones (in Carrier and Wei, arXiv:cond-mat/0403409), while its gaps are usually too narrow, and its spin splittings have had only one test against measurement (Sakano et al., arXiv:1205.3005)."}, "notes": ["The bands, and so the gap, were made self-consistent with spin–orbit coupling, with no atom moved.", "The crystal has an inversion, which with time reversal keeps every level twofold, so no band's spins are split.", "Coordinates of k are in the reciprocal axes of the conventional cell.", "The remaining notes are on the crystal's structure and ground state.", "The gap of a halide in r²SCAN+rVV10 is typically 25 to 35% too narrow, by our tests.", "With spin–orbit coupling a gap in r²SCAN+rVV10 is usually too narrow, so it needn't be nearer the real one than the gap without."], "values": {"r²SCAN_gap_without_the_coupling_eV": 1.35, "r²SCAN_gap_with_the_coupling_eV": 1.19, "valence_top_at": "near k = (0.01, 0.16, 0.01)", "conduction_bottom_at": "zone-boundary point k = (1, 0, −0.5)", "valence_spin_splitting_meV": 0, "valence_spin_splitting_coefficient_α_eV_Å": 0, "conduction_spin_splitting_meV": 0, "conduction_spin_splitting_coefficient_α_eV_Å": 0}, "structure": {"cell": {"a": 13.634, "b": 4.095, "c": 9.535, "beta": 131.55}, "sites": [["Zr", "2a", 0, 0, 0], ["H", "4i", 0.0349, 0, 0.5215], ["I", "4i", 0.432, 0, 0.142], ["Br", "4i", 0.2341, 0, 0.3113]], "relaxed_in": "r²SCAN+rVV10", "starting_structure": "a calculated one from the Alexandria database"}, "ground_state": {"method": "r²SCAN+rVV10", "program": "dft", "energy_above_hull_meV_per_atom": 47, "magnetic_order": "none"}, "notes_on_the_results": {"notes": ["Without the coupling, neither edge is a threefold level that lies clear of the other bands, so no split-off energy is given."]}, "run_times": {"this_property": ["r²SCAN single point, 2 runs (7 atoms): 7 s (48 k-points) and 16 s (192 k-points) on 4 vCPUs (Intel Xeon).", "r²SCAN single point with band energies, 2 runs (7 atoms, 48 k-points): 10 s (bands at 29 k-points) and 16 s (bands at 106 k-points) on 4 vCPUs (Intel Xeon).", "r²SCAN+SOC single point with band energies (7 atoms, 48 k-points, with a search for the band edges over many further k-points): 10 s on 16 vCPUs (Intel Xeon).", "Together these used 5.9 vCPU-minutes."]}}